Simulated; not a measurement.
{"formula": "CdSb2F8", "space_group": "C2/m", "property": "Mössbauer parameters", "of": {"nucleus": "121Sb"}, "method": {"name": "r²SCAN+rVV10", "program": "dft", "known_error": "In our tests its isomer shifts missed 16 measured ones by 0.5 mm/s on average, and its quadrupole couplings missed 83 measured ones of various elements, three of them Sb's, by 10% in the median."}, "notes": ["The parameters are for atoms at rest. Velocities are for the γ ray of 37.13 keV. The coupling is eQVzz, for the ground level's tabulated quadrupole moment Q of −543 mb (Stone, IAEA, INDC(NDS)-0833, 2021).", "The isomer shift is against InSb, from the density at the nucleus by a straight line that is fitted to the measured shifts of 16 sites. In our tests that line put InSb itself at +0.47 mm/s, and not at zero. How well it ranks similar crystals hasn't been tested.", "Spin–orbit coupling is left out, which can move the gradients at and beside Sb. In our tests it moved some heavy elements' by next to nothing, and Bi's in Bi₂Se₃ by over half.", "The remaining notes are on the crystal's structure and ground state.", "The gap of a halide in r²SCAN+rVV10 is typically 25 to 35% too narrow, by our tests."], "values": {"sites": {"Sb": {"isomer_shift_mm_per_s": -7.02, "quadrupole_coupling_mm_per_s": 14.14, "Vzz_1e21_V_per_m2": -32.3, "asymmetry": 0.18, "Vzz_axis": "at 34° to its shortest bond (to F)"}}}, "structure": {"cell": {"a": 9.566, "b": 7.117, "c": 5.14, "beta": 107.09}, "sites": [["Cd", "2a", 0, 0, 0], ["Sb", "4i", 0.3381, 0, 0.6808], ["F", "4i", 0.1358, 0, 0.7032], ["F", "4i", 0.3892, 0, 0.0824], ["F", "8j", 0.1569, 0.2077, 0.2398]], "relaxed_in": "r²SCAN+rVV10", "starting_structure": "a calculated one from the Alexandria database"}, "ground_state": {"method": "r²SCAN+rVV10", "program": "dft", "energy_above_hull_meV_per_atom": 24, "magnetic_order": "none"}, "notes_on_the_results": {"notes": ["By Löwdin's projections, Sb's valence shell holds 1.80 s and 1.48 p electrons, of which the p orbital along the axis of Vzz holds 0.64 electrons, and the two across it 0.42 each on average. These counts move charge from anions to cations, so they compare only between sites with like neighbours, and to about 0.03 electron. In our tests such counts followed large changes of a gradient, but not always those of about 10%. In a few test crystals an s electron was worth about −19 mm/s of shift, and a p electron +1."]}, "run_times": {"this_property": ["r²SCAN+rVV10 single point with electric field gradients (11 atoms, 256 k-points): 9 s on 16 vCPUs (Intel Xeon).", "r²SCAN+rVV10 single point (11 atoms, 256 k-points): 5 s on 16 vCPUs (AMD EPYC).", "Together these used 3.7 vCPU-minutes."]}}